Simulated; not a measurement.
{"formula": "Cs3Mg2CoH9", "space_group": "C2/m", "property": "band gap", "method": {"name": "HSE06, without phonons or spin–orbit coupling", "program": "dft", "known_error": "In our tests on 44 magnetic insulators of 3d metals, HSE06 missed the measured gap, mostly an edge of absorption, by 0.7 eV on average, and was usually too wide."}, "notes": ["Whether the gap is direct is judged in the zone of the magnetic cell, which is twice as large as the crystal's primitive cell and folds its bands.", "HSE06 can open a false gap in a magnetic chalcogenide, pnictide or intermetallic compound of V, Cr, Fe, Co or Ni that is really a metal, or make a real gap far too wide: in one of our tests three times the measured one.", "The remaining notes are on the crystal's structure and ground state.", "r²SCAN can give a metal moments that are too large, or that the real one lacks, and can choose the wrong order."], "caution": "The crystal's structure or ground state is in some doubt; see the notes after the results.", "values": {"band_gap_eV": 0.97, "gap_type": "indirect", "least_direct_gap_eV": 1.43, "sizes_of_the_largest_moments_within_atomic_spheres_μB": {"Co": 0.71}}, "structure": {"cell": {"a": 10.858, "b": 6.201, "c": 7.888, "beta": 116.83}, "sites": [["Cs", "2a", 0, 0, 0], ["Cs", "4i", 0.2143, 0, 0.6303], ["Mg", "4i", 0.376, 0, 0.1488], ["Co", "2d", 0, 0.5, 0.5], ["H", "2b", 0, 0.5, 0], ["H", "4e", 0.25, 0.25, 0], ["H", "4i", 0.3201, 0, 0.3502], ["H", "8j", 0.0153, 0.3193, 0.3664]], "relaxed_in": "r²SCAN", "starting_structure": "a calculated one, made by putting other elements into a structure from the Materials Project or the Crystallography Open Database and relaxing it with the learned potential PET-OMat"}, "ground_state": {"method": "r²SCAN", "program": "dft", "energy_above_hull_meV_per_atom": 15, "band_gap_eV": 0.0, "magnetic_order": "antiferromagnetic", "kind_of_order_is_decided_in_this_method": false}, "notes_on_the_results": {"notes": ["The structure was relaxed as a metal's, since r²SCAN leaves it no gap.", "The remaining notes are on the crystal's structure and ground state.", "The crystal's relaxation began in space group R-3m with 15 atoms in the primitive cell, and didn't keep that symmetry.", "The magnetic order is undecided, since the lowest states are too close to rank with confidence.", "The ground state's bands, in r²SCAN, touch or overlap only slightly, and that functional can close a real gap."]}, "run_times": {"this_property": ["HSE06 single point with band energies, 3 runs (30 atoms, 36 k-points, spin-polarised): from 90 s (bands at 5 k-points) to 2.1 min (bands at 4 k-points) on 32 vCPUs (Intel Xeon), summing to 5.3 min.", "PBEsol+U single point, 2 runs (30 atoms, 9 k-points, spin-polarised): 10 to 12 s each on 4 vCPUs (Intel Xeon).", "PBEsol+U search for the lowest filling of the orbitals (30 atoms, 9 k-points, spin-polarised, light settings): 16 s on 4 vCPUs (Intel Xeon).", "Together these used 2.9 vCPU-hours."]}}